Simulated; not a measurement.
{"formula": "Zr3Zn4Se", "space_group": "I4/mcm", "property": "electric field gradients and quadrupole couplings", "method": {"name": "r²SCAN", "program": "dft", "known_error": "In our tests on 74 crystals, 83 quadrupole couplings of various elements lay typically 10% from the measured ones, and within 25% four times in five, though small ones can be far off."}, "notes": ["The gradients are for atoms at rest. Vzz is the tensor's principal value of largest size. A coupling is the size of eQVzz/h, for the isotope's tabulated quadrupole moment Q (Stone, IAEA, INDC(NDS)-0833, 2021). A site's number counts its element's sites in the structure's order."], "caution": "Some of these results are doubtful; see the notes after them.", "values": {"sites": {"Zr1": {"Vzz_1e21_V_per_m2": 0.44, "asymmetry": 0.0, "isotope": "91Zr", "quadrupole_coupling_size_MHz": 1.85, "highest_NQR_line_MHz": 0.556}, "Zr2": {"Vzz_1e21_V_per_m2": 5.33, "asymmetry": 0.54, "isotope": "91Zr", "quadrupole_coupling_size_MHz": 22.7, "highest_NQR_line_MHz": 6.46}, "Zn": {"Vzz_1e21_V_per_m2": 2.01, "asymmetry": 0.24, "Vzz_axis": "at 39° to its shortest bond (to Zn)", "isotope": "67Zn", "quadrupole_coupling_size_MHz": 5.93, "highest_NQR_line_MHz": 1.76}, "Se": {"Vzz_1e21_V_per_m2": -7.92, "asymmetry": 0.0}}}, "structure": {"cell": {"a": 7.385, "c": 10.302}, "sites": [["Zr", "4a", 0, 0, 0.25], ["Zr", "8h", 0.1579, 0.6579, 0], ["Zn", "16l", 0.1445, 0.6445, 0.3092], ["Se", "4c", 0, 0, 0]], "relaxed_in": "r²SCAN", "starting_structure": "a calculated one from the Open Quantum Materials Database"}, "ground_state": {"method": "r²SCAN", "program": "dft", "energy_above_hull_meV_per_atom": 69, "magnetic_order": "none"}, "notes_on_the_results": {"notes": ["At Zr1, Zr2 and Se, a coarser mesh of k-points may change the gradient by up to a quarter, or by 0.04 × 10²¹ V/m² where it is small."]}, "run_times": {"this_property": ["r²SCAN single point with electric field gradients (16 atoms, 9×9×9 k-mesh): 18 s on 16 vCPUs (Intel Xeon).", "r²SCAN single point with electric field gradients (16 atoms, 7×7×7 k-mesh): 18 s on 4 vCPUs (AMD EPYC).", "Together these used 6.0 vCPU-minutes."]}}